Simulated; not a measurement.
{"formula": "BaSrCa2Se4", "space_group": "P2/m", "property": "surface energy and band edges", "of": {"face": "(3 1 -1)", "termination": "BaSrCa2Se4, with BaSrCa2Se4 at 2.18 Å beneath it as cut"}, "method": {"name": "r²SCAN+rVV10 on a slab, with HSE06 for the band edges that are marked so", "program": "dft", "known_error": "In our tests on ten faces, ionisation energies were on average 0.4 eV off in HSE06 and 0.8 in r²SCAN, and up to 1.1 and 1.7 too low (MgO), and seven faces' affinities 0.3 and 0.4 eV off on average, and up to 0.9 and 1.2; the surface energy is untested."}, "notes": ["The band edges are the crystal's own, and leave out the face's states in the gap.", "The cut breaks 7.4 Ca–Se (2.98 to 3.04 Å), 3.7 Ba–Se (3.20 Å) and 3.7 Sr–Se (3.14 Å) bonds per nm², for the two new faces together.", "The slab is bare and stoichiometric. A learned potential (PET-OMat) chose its cut and starting positions, from which r²SCAN+rVV10 relaxed it, with its middle held. A reconstruction may have been missed.", "The remaining notes are on the crystal's structure and ground state.", "The gap in r²SCAN+rVV10 is typically 20 to 30% too narrow, by our tests."], "values": {"surface_energy_J_per_m2": 0.88, "ionisation_energy_eV": 4.81, "electron_affinity_eV": 2.49, "ionisation_energy_hse06_eV": 5.08, "electron_affinity_hse06_eV": 2.27, "gap_at_face_eV": 1.79, "filled_surface_states_above_valence_top_eV": 0.53, "tensile_surface_stress_averaged_over_directions_N_per_m": 0.6, "outer_atoms_move_out_from_slab_middle_A": {"Se": 0.0, "Ba": 0.13, "Ca": {"least": -0.41, "greatest": -0.29}, "Sr": -0.12}}, "structure": {"cell": {"a": 7.554, "b": 4.358, "c": 7.575, "beta": 109.39}, "sites": [["Ba", "1a", 0, 0, 0], ["Sr", "1e", 0.5, 0.5, 0], ["Ca", "1f", 0, 0.5, 0.5], ["Ca", "1g", 0.5, 0, 0.5], ["Se", "2m", 0.2505, 0, 0.7324], ["Se", "2n", 0.264, 0.5, 0.2727]], "relaxed_in": "r²SCAN+rVV10", "starting_structure": "a calculated one from the Alexandria database", "slab": {"atoms": 64, "thickness_A": 17.4, "surface_cell": {"a": 8.74, "b": 12.35, "gamma": 90.2}}}, "ground_state": {"method": "r²SCAN+rVV10", "program": "dft", "energy_above_hull_meV_per_atom": 34, "magnetic_order": "none"}, "run_times": {"this_property": ["The learned potential PET-OMat, first guess at the structure, which DFT may not use (8 atoms): 8 s on 4 vCPUs (Intel Xeon).", "The learned potential PET-OMat, screening and relaxations of candidate slabs, 3 runs (at most 128 atoms): from 38 s (1 face) to 2.3 min (14 faces) on 16 vCPUs (AMD EPYC), summing to 4.0 min.", "r²SCAN+rVV10 relaxation in a fixed cell, 6 runs (cell with vacuum): from 18 s (32 atoms, 4 k-points, 4 steps) to 53 s (64 atoms, 4 k-points, 5 steps) on 16 vCPUs (AMD EPYC), summing to 3.1 min.", "r²SCAN+rVV10 single point, 9 runs (cell with vacuum): from 12 s (40 atoms, 2 k-points) to 44 s (64 atoms, 6 k-points) on 16 vCPUs, summing to 3.4 min.", "r²SCAN+rVV10 single point, 4 runs: from 10 s (8 atoms, 60 k-points) to 21 s (24 atoms, 6 k-points, cell with vacuum) on 4 vCPUs (AMD EPYC), summing to 59 s.", "r²SCAN+rVV10 single point with band energies, 3 runs (cell with vacuum): from 57 s (32 atoms, 15 k-points, bands at 26 k-points) to 2.2 min (64 atoms, 6 k-points, bands at 17 k-points) on 16 vCPUs (AMD EPYC), summing to 4.5 min.", "r²SCAN+rVV10 single point with band energies, 2 runs (8 atoms, bands at 1 k-point): 9 s (48 k-points) and 9 s (45 k-points) on 4 vCPUs (AMD EPYC).", "HSE06 single point with band energies (8 atoms, 48 k-points, bands at 1 k-point): 14 s on 16 vCPUs (AMD EPYC).", "HSE06 single point, 3 runs (cell with vacuum): from 45 s (24 atoms, 6 k-points) to 69 s (32 atoms, 4 k-points) on 16 vCPUs (AMD EPYC), summing to 2.9 min.", "Together these used 4.9 vCPU-hours.", "These runs were for 3 cuts of its faces together."]}}